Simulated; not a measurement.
{"formula": "BaRhO3", "space_group": "R-3m", "property": "relaxed structure and formation energy", "method": {"name": "r²SCAN", "program": "dft", "known_error": "On oxides and halides in our tests, it missed measured formation enthalpies by 0.07 eV per atom and volumes by 1% on average. Its competing phases and elements may have used any of our builds. Put on one zero, their energies agreed within 0.13 meV per atom in nine of ten, but about one magnetic run in fifty ended in another state."}, "notes": ["A learned potential took the relaxation's first steps, and DFT finished it. No distortion of lower symmetry was looked for, except any that an order of spins or orbitals brings, so the crystal may be unstable against one.", "The hull is built from a list of measured and predicted phases of these elements, in the same method. Most of those were relaxed by a learned potential and then loosely by DFT, which in a few left the potential's cell as it was.", "In our tests the cohesive energies of 22 transition metals missed by 0.4 eV per atom on average, and a compound carries its elements' errors in proportion.", "A label such as Ba1 counts that element's sites, in the structure's order.", "The formation energy is relative to bcc Ba, fcc Rh and O₂ molecules.", "Without a U, r²SCAN can turn an insulating oxide or halide with moments into a metal.", "The calculation leaves out spin–orbit coupling, which is strong on Rh, and can change or remove the moments, and with them the order and any gap.", "r²SCAN can give a metal moments that are too large, or that the real one lacks, and can choose the wrong order."], "caution": "Some of these results are doubtful; see the notes after them.", "structure": {"cell": {"a": 5.745, "c": 22.009}, "sites": [["Ba", "3a", 0, 0, 0], ["Ba", "6c", 0, 0, 0.2217], ["Rh", "3b", 0, 0, 0.5], ["Rh", "6c", 0, 0, 0.3828], ["O", "9e", 0.5, 0, 0], ["O", "18h", 0.1537, 0.8463, 0.5593]], "relaxed_in": "r²SCAN", "before_relaxation": {"source": "a calculated one from the Alexandria database", "space_group": "R-3m", "cell": {"a": 5.823, "c": 22.499}, "sites": [["Ba", "3a", 0, 0, 0], ["Ba", "6c", 0, 0, 0.2241], ["Rh", "3b", 0, 0, 0.5], ["Rh", "6c", 0, 0, 0.3829], ["O", "9e", 0.5, 0, 0], ["O", "18h", 0.1533, 0.8467, 0.5593]]}}, "values": {"formation_energy_eV_per_atom": -1.857, "energy_above_hull_meV_per_atom": 7, "cohesive_energy_eV_per_atom": 5.06, "band_gap_eV": 0.0, "states_at_fermi_level_per_eV_per_atom": 0.26, "unenhanced_sommerfeld_coefficient_mJ_per_K2_per_mol_of_atoms": 0.61, "density_g_per_cm3": 6.85, "volume_Å3_per_atom": 13.98, "magnetic_order": "ferromagnetic", "kind_of_order_is_decided_in_this_method": true, "net_moment_μB_per_formula_unit": 1.0, "dimensions_of_bonding": 3, "is_polar": false, "nearest_neighbours_Å": {"Rh–O": 1.98, "Ba–O": 2.87}, "neighbours": {"Ba1": "12 O (6 at 2.87 and 6 at 2.96 Å) [BaO₁₂ cuboctahedron]", "Ba2": "12 O (6 at 2.88, 3 at 2.96 and 3 at 3.09 Å) [BaO₁₂ anticuboctahedron]", "Rh1": "6 O at 2.01 Å [RhO₆ octahedron, angles 82 to 98°]", "Rh2": "6 O (3 at 1.98 and 3 at 1.99 Å) [RhO₆ octahedron, angles 83 to 93°]", "O1": "2 Rh at 1.98 Å (180° apart) and 4 Ba (2 at 2.87 and 2 at 2.96 Å)", "O2": "2 Rh at 1.99 and 2.01 Å (80° apart) and 4 Ba (2 at 2.88, 1 at 2.96 and 1 at 3.09 Å)"}, "shortest_distances_of_other_pairs_Å": {"Rh–Rh": 2.58, "Ba–Rh": 3.49}, "lowest_mixture_of_other_formulas": [{"formula": "Ba6Rh5O16", "space_group": "Cmce", "share_of_atoms": 0.9, "formation_energy_eV_per_atom": -1.955, "structure_is_by_analogy": true}, {"formula": "RhO2", "space_group": "P4_2/mnm", "share_of_atoms": 0.1, "formation_energy_eV_per_atom": -0.956, "structure_is_from": "the Materials Project"}], "energy_above_that_mixture_meV_per_atom": -2}, "measured": ["Measured on BaRhO3 (P63/mmc): volume 13.78 Å³/atom (diffraction)."], "notes_on_the_results": {"notes": ["The states at the Fermi level are averaged over about 0.1 eV. Its bands overlap so little that this average may be what gives it most of them, so they and the Sommerfeld coefficient are only rough.", "Through its 12 O, Ba1 shares faces with 8 Ba and 6 Rh, and corners with 6 Ba and 6 Rh. Through its 12 O, Ba2 shares faces with 7 Ba and 7 Rh, and corners with 9 Ba and 3 Rh. Through its 6 O, Rh1 shares faces with 6 Ba and 2 Rh, and corners with 6 Ba. Through its 6 O, Rh2 shares faces with 7 Ba and 1 Rh, and corners with 3 Ba and 3 Rh (Rh–O–Rh 180°).", "The crystal lies 7 meV per atom above another structure of this formula, one from our own calculations in space group Pnma. That structure has a formation energy of −1.864 eV per atom and 14.5 Å³ per atom, and is listed with 20 atoms in its primitive cell. On its own mesh of k-points, that structure's gap is zero in r²SCAN (a full calculation may find another magnetic order, and a gap that differs by about 1 eV).", "Another structure of this formula, in space group P6_3/mmc, lies 2 meV per atom below the crystal, which counts as a tie, and its volume is about 2% larger.", "The Rh ions lie on a symmetry axis and, by a rough count from the net moment, may have their d level partly filled, and no run started from a Jahn–Teller distortion that alternates from ion to ion. So r²SCAN could have missed a gap that needs such a distortion, or an order of the orbitals or charges.", "It has no gap, as the valence and conduction bands overlap, by at least 0.15 eV."]}, "run_times": {"relaxation_and_ground_state": ["The learned potential PET-MAD, first guess at the structure, which DFT may not use (15 atoms): 9 s on 4 vCPUs (AMD EPYC).", "r²SCAN single point, 6 runs (15 atoms): from 10 s (50 k-points, spin-polarised) to 41 s (196 k-points, spin-polarised, light settings) on 4 vCPUs (Intel Xeon), summing to 2.5 min.", "r²SCAN single point, 12 runs (spin-polarised): from 14 s (30 atoms, 98 k-points, light settings) to 2.4 min (30 atoms, 392 k-points) on 16 vCPUs, summing to 9.3 min.", "r²SCAN relaxation, 3 runs (spin-polarised): from 21 s (15 atoms, 196 k-points, 6 steps) to 61 s (30 atoms, 108 k-points, 5 steps) on 16 vCPUs (Intel Xeon), summing to 2.1 min.", "r²SCAN single point with band energies, 5 runs (15 atoms, 784 k-points, spin-polarised): from 28 s (bands at 30 k-points) to 2.1 min (bands at 525 k-points) on 16 vCPUs (Intel Xeon), summing to 4.4 min.", "Together these used 4.4 vCPU-hours."]}}